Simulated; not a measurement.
{"formula": "Gd2O3", "space_group": "C2/m", "property": "lattice thermal conductivity", "of": {"temperature_K": 300}, "method": {"name": "the phonons' Boltzmann equation with three-phonon, four-phonon and isotope scattering but none by spins, and wave-like tunnelling between branches, on forces from r²SCAN", "program": "The DFT code, phono3py 4.13 and FourPhonon 1.3, with our own scripts for the force constants", "known_error": "In our test of r²SCAN near 300 K on 7 crystals with such strongly damped phonons, it was typically a factor of 1.4 from the measured value, and mostly too low. None of those was a metal or a magnet, or held hydrogen."}, "notes": ["The conductivity is a mean over directions, for the perfect lattice as it is at 0 K, whether or not that survives to this temperature.", "The force constants were fitted to the forces in 48 randomly displaced supercells, with Born charges found by perturbation theory with PBEsol, on the crystal as relaxed in that.", "The forces are those of the antiferromagnetic state that was calculated, at 0 K. Heat that the spins carry is left out, and so is their scattering of phonons. That scattering would lower the lattice's part, above all where the spins are disordered. In our test at 300 K, MnF₂, MnO and MnTe, and NiO and Fe₂O₃ with a U, came out at 0.7 to 1.4 times their measured conductivities, but Cr₂O₃ at 3.4 times.", "The strongest bonds set the cubic forces' share, which says little of a loosely held atom.", "The carriers' medians are weighted by the heat that each mode carries, and that of the free path needn't be the product of the other two. These medians follow whichever modes still carry the heat, so more scattering can raise them.", "Branches are counted from the lowest at each wavevector.", "The phonons' mesh has 450 wavevectors, and a listed mode's share of the heat is that of all its equivalent wavevectors together. The modes nearest Γ also stand for the longer waves that the mesh misses, so their shares, and those of the lowest frequencies, depend on the mesh. The four-phonon rates are sampled at random, so the lifetime and share of a mode that is scattered mostly that way can be far off.", "Tunnelling between branches is in the conductivity, and is left out of the shares of the heat and of the medians. Tunnelling isn't calculated again for any figure in grains, with one isotope or without four-phonon scattering.", "The grains' walls are taken to scatter every phonon.", "The heat capacity and the diffusivity too are the vibrations' alone.", "Wavevectors q are in the reciprocal axes of the conventional cell.", "The remaining notes are on the crystal's structure and ground state.", "A real form can lie above another if it is made at high pressure or temperature. DFT can also misrank two forms, as r²SCAN puts rutile above anatase, and hcp Co above bcc.", "The gap in r²SCAN is typically 20 to 30% too narrow, by our tests.", "r²SCAN can choose the wrong magnetic order, or give one to a crystal that really has none."], "caution": "Some of these results are doubtful; see the notes after them.", "values": {"conductivity_W_per_m_K": 2.9, "conductivity_by_axis_W_per_m_K": {"a": 3.1, "b": 3.2, "c": 2.4}, "isotopically_pure_conductivity_W_per_m_K": 2.9, "conductivity_in_100_nm_grains_W_per_m_K": 2.2, "lattice_thermal_diffusivity_mm2_per_s": 1.2, "isochoric_heat_capacity_MJ_per_m3_K": 2.4, "heat_carriers": {"median_free_path_nm": 18, "median_speed_km_per_s": 2.7, "median_lifetime_ps": 6.5, "percent_of_heat_capacity_that_carries_half_the_heat": 0.69}, "frequency_below_which_heat_is_carried_cm-1": {"50%": 52, "90%": 183}, "percent_of_heat_by_frequency_cm-1": {"0 to 50": 50, "50 to 100": 21, "100 to 150": 14, "150 to 200": 7, "200 to 250": 1, "250 to 300": 1, "300 to 350": 1, "over 350": 5}, "percent_of_heat_by_branch": {"1": 15, "2": 28, "3": 17, "4": 3, "5": 3, "6": 2, "7 to 45": 31}, "modes_that_carry_the_most_heat": [{"branch": 2, "at": "q = (1/3, 0, 0)", "equivalent_wavevectors": 2, "frequency_cm-1": 26, "speed_km_per_s": 3.1, "lifetime_ps": 100, "percent_of_heat": 7.0}, {"branch": 3, "at": "q = (0, 0, 1/5)", "equivalent_wavevectors": 2, "frequency_cm-1": 44, "speed_km_per_s": 5.5, "lifetime_ps": 14, "percent_of_heat": 3.0}, {"branch": 2, "at": "q = (0, 1/15, 1/5)", "equivalent_wavevectors": 4, "frequency_cm-1": 32, "speed_km_per_s": 3.2, "lifetime_ps": 26, "percent_of_heat": 2.9}, {"branch": 2, "at": "q = (0, 1/15, 0)", "equivalent_wavevectors": 2, "frequency_cm-1": 20, "speed_km_per_s": 3.1, "lifetime_ps": 56, "percent_of_heat": 2.8}, {"branch": 2, "at": "q = (1/3, 1/15, −1/5)", "equivalent_wavevectors": 4, "frequency_cm-1": 38, "speed_km_per_s": 3.1, "lifetime_ps": 25, "percent_of_heat": 2.5}, {"branch": 3, "at": "q = (0, 1/15, 0)", "equivalent_wavevectors": 2, "frequency_cm-1": 34, "speed_km_per_s": 5.4, "lifetime_ps": 16, "percent_of_heat": 2.3}, {"branch": 1, "at": "q = (1/3, 0, 0)", "equivalent_wavevectors": 2, "frequency_cm-1": 22, "speed_km_per_s": 2.7, "lifetime_ps": 44, "percent_of_heat": 2.3}, {"branch": 3, "at": "q = (1/3, 0, 0)", "equivalent_wavevectors": 2, "frequency_cm-1": 39, "speed_km_per_s": 4.8, "lifetime_ps": 12, "percent_of_heat": 2.0}], "heat_capacity_weighted_anharmonic_linewidth_percent_of_frequency": 5.0, "cubic_forces_at_classical_thermal_displacements_percent_of_harmonic": 14, "four_phonon_percent_of_heat_carrying_phonons_scattering": 17, "tunnelling_percent_of_conductivity": 17}, "measured": ["Measured on Gd2O3 (Ia-3): thermal conductivity 0.1 W/(cm K).", "Measured on Gd2O3 (Ia-3): thermal conductivity 0.1 W/(cm K), or 10 W/(m K)."], "structure": {"cell": {"a": 14.123, "b": 3.563, "c": 8.756, "beta": 100.09}, "sites": [["Gd", "4i", 0.1349, 0, 0.4883], ["Gd", "4i", 0.1905, 0, 0.1377], ["Gd", "4i", 0.4669, 0, 0.1871], ["O", "2a", 0, 0, 0], ["O", "4i", 0.0281, 0, 0.6565], ["O", "4i", 0.2954, 0, 0.3754], ["O", "4i", 0.3249, 0, 0.0288], ["O", "4i", 0.3719, 0, 0.7165]], "relaxed_in": "r²SCAN", "starting_structure": "a calculated one from the Materials Project"}, "ground_state": {"method": "r²SCAN", "program": "dft", "energy_above_hull_meV_per_atom": 21, "magnetic_order": "antiferromagnetic"}, "notes_on_the_results": {"notes": ["The conductivity would be 22% higher without four-phonon scattering, and 1% higher in the relaxation-time approximation.", "Our own correction for the longest sound waves, which phono3py's mesh samples poorly, gives 14% of the conductivity.", "At 300 K its phonons are strongly damped. Heat then also shifts their frequencies, which is left out, and can change the value by a third or more.", "A separate calculation of its harmonic spectrum, by frozen waves, found no imaginary mode at its own wavevectors.", "The remaining notes are on the crystal's structure and ground state.", "The crystal lies 21 meV per atom above another structure of this formula, a measured one (COD 4004084) in space group Ia-3."]}, "run_times": {"this_property": ["Drawing of randomly displaced supercells: 2 s on 4 vCPUs (AMD EPYC).", "r²SCAN single point, 52 runs (spin-polarised): from 32 s (120 atoms, 2 k-points) to 4.5 min (150 atoms, 4 k-points) on 16 vCPUs, summing to 52 min.", "PBEsol single point (30 atoms, 24 k-points, spin-polarised): 25 s on 4 vCPUs (Intel Xeon).", "PBEsol single point (30 atoms, 108 k-points, spin-polarised): 29 s on 16 vCPUs (AMD EPYC).", "PBEsol relaxation (30 atoms, 24 k-points, spin-polarised, 6 steps): 12 s on 16 vCPUs (AMD EPYC).", "PBEsol single point with band energies, 3 runs (30 atoms, 108 k-points, spin-polarised): from 28 s (bands at 20 k-points) to 40 s (bands at 54 k-points) on 16 vCPUs (AMD EPYC), summing to 1.8 min.", "PBEsol DFPT permittivity and Born charges with their ground state (30 atoms, 24 k-points, 64-point k-mesh for the field's response in a reduced basis, spin-polarised): 6.4 min on 16 vCPUs (AMD EPYC).", "phono3py and FourPhonon, phonon Boltzmann transport with three-phonon scattering and randomly sampled four-phonon processes, after a fit of force constants to given forces (15 atoms, 450 three-phonon q-points): 4.6 min on 16 vCPUs (AMD EPYC).", "Together these used 18 vCPU-hours."]}}